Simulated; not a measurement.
{"formula": "ZrCu2Al5", "space_group": "I4/mmm", "property": "Bader charges", "method": {"name": "r²SCAN, with Bader's analysis of the density", "program": "our DFT code", "known_error": "In our tests on over 100 crystals, our DFT code's and VASP's mean charges of an element differed by 0.01 e in the median, and by about 0.3 e at most, in perchlorates, where our DFT code's match a calculation with all the electrons."}, "notes": ["Sites are numbered by element in the order of the structure's list, and are given only where an element's atoms differ by 0.05 e or more.", "A Bader charge is not an oxidation state: in a salt it's usually smaller, and in an alloy it also counts how the atoms share the space.", "Our own script averages the atoms' charges, and gives any maximum of the density on a bond between two like atoms of a non-metal or metalloid to those atoms.", "Electrons between the atoms, as in an electride, count as an atom's unless the density has a maximum there."], "structure": {"cell": {"a": 4.077, "c": 14.454}, "sites": [["Zr", "2a", 0, 0, 0], ["Cu", "4e", 0, 0, 0.2434], ["Al", "2b", 0, 0, 0.5], ["Al", "8g", 0, 0.5, 0.1442]], "relaxed_in": "r²SCAN", "starting_structure": "a calculated one, made by putting other elements into a structure from the Materials Project or the Crystallography Open Database and relaxing it with the learned potential PET-OMat"}, "values": {"mean_charges_e": {"Zr": 0.8, "Cu": -1.72, "Al": 0.53}, "charges_of_unlike_sites_e": {"Al1": -0.2, "Al2": 0.71}, "mean_basin_volumes_Å3": {"Zr": 16.6, "Cu": 19.0, "Al": 13.1}}, "ground_state": {"method": "r²SCAN", "program": "our DFT code", "energy_above_hull_meV_per_atom": 19, "magnetic_order": "none"}, "run_times": {"this_property": ["Our DFT code, r²SCAN single point with Bader charges (8 atoms, 800 k-points): 31 s on 4 vCPUs (AMD EPYC)."]}}